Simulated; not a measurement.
{"formula": "La2RhPdAu", "space_group": "P2_1/m", "property": "optical response and colour of a metal", "method": {"name": "r²SCAN", "program": "dft", "known_error": "In our tests on 21 metals, its reflectance near 633 nm missed the measured one by 4 percentage points in the median, but by 19 to 28 in copper, TiN and AuAl₂, and in an earlier test by 38 in VN."}, "notes": ["The spectrum is that of independent particles, without local fields or spin–orbit coupling. The free electrons' damping isn't calculated, but taken as 0.1 eV. The transitions between bands are smeared by 0.1 eV, and their lifetimes, which would smooth peaks and dips, are left out.", "A reflectance is a flat surface's at normal incidence, and the colour is that of its mirror reflection in daylight. They and ε are means over polarisations. The film is free-standing and has that mean ε, and the sunlight is AM1.5G. The sphere is far smaller than the wavelength, and a value for a range is a mean over photon energy.", "r²SCAN puts the filled d bands of Au too high, so any transitions from them begin too low, in a true metal by some tenths of an eV. r²SCAN misplaces the f levels of La, so the transitions from or to them are unreliable.", "The lowest plasmon is taken as the first energy at which ε₁ rises through zero with an ε₂ under 2, or under 5 if that zero is sharp. The strongest peak of energy loss can lie far higher. Over 8 eV ε₁ often grazes zero, so the plasmon can be many eV wide, and another zero could have counted. Its energy hasn't been tested against measurement."], "caution": "The crystal's structure or ground state is in some doubt; see the notes after the results.", "structure": {"cell": {"a": 7.502, "b": 4.363, "c": 8.113, "beta": 112.42}, "sites": [["La", "2e", 0.1791, 0.25, 0.3676], ["La", "2e", 0.2692, 0.25, 0.9536], ["Rh", "2e", 0.8814, 0.25, 0.8978], ["Pd", "2e", 0.5097, 0.25, 0.7238], ["Au", "2e", 0.7295, 0.25, 0.3275]], "relaxed_in": "r²SCAN", "starting_structure": "a calculated one from the Alexandria database"}, "values": {"unscreened_plasma_energy_of_free_electrons_eV": 2.95, "least_unscreened_plasma_energy_over_polarisations_eV": 2.62, "polarisation_of_plasmon_and_onset": "in the direction in which the crystal conducts best", "lowest_plasmon_eV": 10.96, "interband_onset_eV": null, "reflectance_percent": {"450 nm": 47, "550 nm": 49, "633 nm": 49, "650 nm": 49}, "permittivity_at_633_nm": {"ε1": 2.9, "ε2": 17}, "interband_ε2": {"0.5 eV": 61, "0.75 eV": 39, "1 eV": 28, "1.25 eV": 20, "1.5 eV": 19, "2 eV": 17, "3 eV": 14, "5 eV": 7.0}, "colour_CIELAB": {"L*": 75, "a*": -2, "b*": 2, "C*": 3}, "sunlight_absorbed_by_an_opaque_piece_percent": 47, "daylight_through_a_10_nm_film_percent": 26, "width_of_hyperbolic_range_eV": 0.0, "absorption_of_a_small_sphere_in_water_um2_per_um3": {"400 to 700 nm": 15, "700 to 1350 nm": 6.5}, "mean_interband_ε2_from_800_to_2500_nm": 31}, "ground_state": {"method": "r²SCAN", "program": "dft", "energy_above_hull_meV_per_atom": 103, "magnetic_order": "none"}, "notes_on_the_results": {"notes": ["The free electrons' plasma energy is 2.95 eV (3.2 at 27° from a, 3.0 along b and 2.6 at 49° from c). The plasmon is given for light polarised in the direction in which the crystal conducts best. That polarisation's ε₁ first rises through zero at 1.25 eV, but with an ε₂ of 16 that is too damped to count as a plasmon. The lowest zero that is sharp, or has little loss, is the plasmon at 10.96 eV.", "For light polarised in the direction in which the crystal conducts best, the ε₂ of the transitions between bands is already over 1 at 0.3 eV, the lowest energy that is looked at, so no onset is given. A clear window, in which it stays under 1 just above the plasmon, is looked for only where the plasmon lies under 5 eV.", "At 633 nm, depending on the polarisation, the reflectance runs from 43 to 52%, a contrast of 9 points.", "The absorption of a small sphere of it in water has no strong, clear peak between 0.5 and 5 eV, but rises to 72 μm² per μm³ by 5 eV. The sphere's plasmon needs ε₁ near −3.5 and a small ε₂.", "From 2.31 eV to 3.83 eV, ε₁ is negative for one polarisation and positive for another, and that is the widest of several such stretches. But to count as hyperbolic it has to be larger in size than ε₂ in both, and no such range is 0.05 eV wide. Within that stretch it comes nearest at 3.35 eV, where ε is −2.3 + 11i perpendicular to the bc plane and 2.6 + 13i along c.", "The remaining notes are on the crystal's structure and ground state.", "Started from a learned potential's guess instead, DFT relaxes the crystal into another form, with space group P2_1/m and 23.64 Å³ per atom, which is 9 meV per atom lower, and which the energy above the hull doesn't count."]}, "run_times": {"this_property": ["r²SCAN single point with independent-particle optics (10 atoms, 250 k-points, 215 bands, k·p interpolation between the k-points): 72 s on 16 vCPUs (AMD EPYC)."]}}